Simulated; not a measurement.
{"formula": "K3Ce3UTe8", "space_group": "R-3m", "property": "electric field gradients and quadrupole couplings", "method": {"name": "r²SCAN+rVV10", "program": "dft", "known_error": "In our tests on 74 crystals, none a known magnet or with a U, 83 quadrupole couplings lay typically 10% from the measured ones, but small ones can be far off, and in four salts with nearly degenerate d orbitals Fe's Mössbauer splittings were mostly 1.6 to 3 times too large."}, "notes": ["The gradients are for atoms at rest. Vzz is the tensor's principal value of largest size. A coupling is the size of eQVzz/h, for the isotope's tabulated quadrupole moment Q (Stone, IAEA, INDC(NDS)-0833, 2021). A site's number counts its element's sites in the structure's order.", "Spin–orbit coupling is left out, which can move the gradients at and beside Ce, U and Te. In our tests it moved some heavy elements' by next to nothing, and Bi's in Bi₂Se₃ by over half.", "The remaining notes are on the crystal's structure and ground state.", "r²SCAN leaves the 4f electron of trivalent Ce at the Fermi level, which can make an insulator a metal. A partly filled 4f shell has several states in r²SCAN, and a calculation can end in one that is up to 0.1 eV per atom above the lowest.", "A partly filled 5f shell has several states in r²SCAN, and a calculation can end in one that is up to 0.1 eV per atom above the lowest, with another gap and another ranking of the magnetic orders.", "The ground state's moments on uranium are the spins alone, without the orbital moments that spin–orbit coupling brings. The real moments on uranium, and their order, may be quite different, or they may vanish.", "Spin–orbit coupling, which is left out, splits the 5f bands of uranium, and may change the band gap markedly.", "Beside the open 4f shell of trivalent Ce, Eu or Yb, the gap in r²SCAN+rVV10 usually opens at the 4f levels, and was 4 to 8 times too narrow in our tests on five oxides.", "r²SCAN+rVV10 can choose the wrong magnetic order, or give one to a crystal that really has none."], "caution": "Some of these results are doubtful; see the notes after them.", "values": {"sites": {"K": {"Vzz_1e21_V_per_m2": -0.74, "asymmetry": 0.04, "isotope": "39K", "quadrupole_coupling_size_MHz": 1.07, "highest_NQR_line_MHz": 0.537}, "Ce": {"Vzz_1e21_V_per_m2": null}, "U": {"Vzz_1e21_V_per_m2": null}, "Te1": {"Vzz_1e21_V_per_m2": 1.43, "asymmetry": 0.19}, "Te2": {"Vzz_1e21_V_per_m2": -2.12, "asymmetry": 0.88}}}, "structure": {"cell": {"a": 9.187, "c": 24.408}, "sites": [["K", "9d", 0.5, 0, 0.5], ["Ce", "9e", 0.5, 0, 0], ["U", "3a", 0, 0, 0], ["Te", "6c", 0, 0, 0.2602], ["Te", "18h", 0.1618, 0.8382, 0.0706]], "relaxed_in": "r²SCAN+rVV10", "starting_structure": "a calculated one from the Alexandria database"}, "ground_state": {"method": "r²SCAN+rVV10", "program": "dft", "energy_above_hull_meV_per_atom": 37, "magnetic_order": "antiferromagnetic", "kind_of_order_is_decided_in_this_method": false}, "notes_on_the_results": {"notes": ["In 10²¹ V/m², Vzz comes out as +1.89 (asymmetry 0.38) at Ce and +7.07 (asymmetry 0.05) at U. That isn't given as a value, since the f shell may be partly filled, and this calculation can't be relied on for which of its orbitals are filled.", "Among the atoms of K, Vzz lies along 3 different directions.", "The gradients are those of the magnetic state, whose order, uneven filling of the orbitals or slight distortion can give a site a gradient or an asymmetry that the structure's symmetry forbids. Where it makes a site's atoms differ, the largest is given. Vzz runs from +1.83 to +1.89 at Ce and from −2.12 to +1.11 at Te2. An NQR line leaves out the hyperfine field of that order, which would split it.", "Where the asymmetry is near 1, Vzz's sign and axis say little.", "The remaining notes are on the crystal's structure and ground state.", "A distortion to a lower symmetry shifts atoms by up to 0.01 Å, which is averaged out in the structure that is given.", "A further run with spin–orbit coupling ended with markedly other moments than the ground state's, which may or may not be the coupling's doing."]}, "run_times": {"this_property": ["r²SCAN+rVV10 single point with electric field gradients, with its SCF unconverged, 4 runs (30 atoms, 32 k-points, spin-polarised): 9.4 to 26 min each on 16 vCPUs (Intel Xeon), summing to 71 min.", "r²SCAN+rVV10 single point with electric field gradients, 2 runs (30 atoms, 32 k-points, spin-polarised): 22 to 24 min each on 32 vCPUs (AMD EPYC).", "Together these used 44 vCPU-hours."]}}